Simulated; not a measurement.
{"title": "The residual resistivity of Ta2N (anti-CdI2 type) with O on sites of N, 12.1 for each 100 of all its sites, which is 36% of its N sites", "composition, at.%": {"Ta": 66.7, "N": 21.2, "O": 12.1}, "the perfect crystal": "Ta2N (anti-CdI2 type), P-3m1 (164)", "series": ["The residual resistivity of Ta2N (anti-CdI2 type) with O on sites of N", "The residual resistivity of Ta2N (anti-CdI2 type) with defects, about 12 for each 100 of all the crystal's sites", "The residual resistivity of nitrides with O on sites of N, about 12 for each 100 of all the crystal's sites"], "method": "The Kubo–Greenwood formula, summed by our own script on the levels and velocities of plane-wave PAW DFT in VASP 6.6.1, in r²SCAN, PBEsol and LDA, all on structures that PBEsol relaxed at 520 eV on 2×2×2 k-points. Each method has one self-consistent run on each cell, on 8 other inequivalent k-points, at 400 eV, with a Gaussian smearing of 0.1 eV and the PBE PAW datasets N, O and Ta. The runs have no spin, and no moments were tried. A periodic cell conducts perfectly by itself, so each one's conductivity, as a mean over directions, was summed with an added scattering rate η of 0.1 to 0.5 eV (a Lorentzian's half width), and fitted to 1/(ρ + aη) + cη. The result is the cells' mean ρ, and the extrapolation is our own. The atoms are at rest, so it leaves out phonons, as well as grain boundaries, surfaces, spin–orbit coupling and localisation beyond the cell.", "structures found by": "Three supercells of different shapes each had 132 Ta and 66 N sites. In each, 24 random N atoms were replaced by O. Each cell was shaken and relaxed on the learned potential PET-MAD, and PBEsol then relaxed its atoms and its cell. The disorder is frozen in, and wasn't annealed. We didn't calculate whether the crystal would hold so much, or would hold it in this form, so a real film may instead have other defects, clusters or a second phase.", "our tests": "We compared about 680 of our results with about 3 defects for each 100 sites, in PBEsol, with the dilute limit by another method and program, which they needn't match exactly. In hosts with ample carriers, about 530 defects with no spin gave a median of 0.99 times that limit, with four fifths between 0.78 and 1.22 times, and all between 0.3 and 2.5. Another 70 weak scatterers, whose limit is under 5 µΩ·cm, gave 0.8 to 2.3 times, and 34 that were run with spin 0.2 to 1.9. In semimetals and other hosts with few carriers, 46 gave 0.1 to 3.3 times. That leaves out the cases that we call unresolved and ten whose guests lay in another place, and no larger amount was compared. The functionals share these errors, so their spread is no bound on them.", "lab check": "This method narrowly passed its lab check on crystals. r²SCAN (or PBEsol, for three with moments) was off by a factor of 1.32 on average, where our limit for passing is 1.35, against the measured residual resistivities of 21 crystals with 2 to 26% of vacancies or solutes. It gave 0.6 to 1.3 times the measured value, but 3.5 times for one nitride whose perfect crystal is unstable. It put in the right order all ten pairs that differ only in amount, and whose measured values differ by over 20%. None had interstitials or exchanged atoms, and none was of NiAl, TiN, Ru, Mo, Rh or Ir.", "doubts": ["Some of these results are doubtful; see the notes after them."], "the methods' range, as % of their mean": 4, "each element's rough share of the states at the Fermi level within the atoms' spheres, in r²SCAN, %": {"Ta": 94, "N": 5, "O": 2}, "the first cell": {"vectors, Å": [[6.436, -5.466, 11.322], [8.968, 10.602, 0.256], [-6.223, 7.1, 9.545]], "atoms, Å": [["N", 6.44, -5.44, 11.33], ["N", -0.2, 1.89, 15.6], ["N", -1.93, 4.61, 10.06], ["N", 3.31, -0.16, 5.54], ["N", 3.68, -0.39, 10.81], ["N", 4.14, -0.6, 16.08], ["N", 1.91, 2.42, 5.27], ["N", 2.25, 2.22, 10.56], ["N", 2.72, 1.96, 15.85], ["N", -0.39, 7.24, 10.06], ["N", -0.05, 7.03, 15.35], ["N", -1.82, 9.79, 9.8], ["N", 6.59, -0.32, 11.06], ["N", 5.18, 2.31, 10.82], ["N", 3.46, 5.01, 5.26], ["N", 4.21, 4.55, 15.85], ["N", 2.01, 7.56, 5.01], ["N", 2.86, 7.11, 15.61], ["N", -0.23, 12.41, 9.8], ["N", 9.48, -0.21, 11.32], ["N", 7.65, 2.59, 5.8], ["N", 8.09, 2.4, 11.06], ["N", 7.11, 4.65, 16.1], ["N", 4.96, 7.63, 5.25], ["N", 5.37, 7.42, 10.56], ["N", 5.79, 7.22, 15.87], ["N", 3.56, 10.23, 5.01], ["N", 3.96, 10.0, 10.31], ["N", 4.4, 9.75, 15.61], ["N", 1.24, 15.07, 9.8], ["N", 10.99, 2.47, 11.33], ["N", 9.18, 5.2, 5.79], ["N", 7.84, 7.74, 5.52], ["N", 6.48, 10.29, 5.27], ["N", 5.11, 12.85, 5.02], ["N", 5.9, 12.36, 15.6], ["N", 4.15, 15.12, 10.06], ["N", 10.78, 7.84, 5.79], ["N", 11.14, 7.56, 11.07], ["N", 9.35, 10.4, 5.53], ["N", 9.69, 10.16, 10.8], ["N", 10.12, 9.91, 16.09], ["O", -0.96, 2.35, 5.01], ["O", -0.64, 2.07, 10.31], ["O", -1.52, 4.43, 15.34], ["O", -3.34, 7.19, 9.8], ["O", 5.07, -2.94, 11.06], ["O", 0.52, 4.97, 5.0], ["O", 1.0, 4.74, 10.31], ["O", 1.3, 4.49, 15.61], ["O", 7.95, -2.89, 11.32], ["O", 4.81, 2.5, 5.54], ["O", 5.61, 1.99, 16.09], ["O", 3.81, 4.86, 10.57], ["O", 2.47, 7.33, 10.31], ["O", 1.12, 9.88, 10.06], ["O", 6.3, 5.09, 5.52], ["O", 6.75, 4.93, 10.81], ["O", 2.65, 12.52, 10.05], ["O", 9.59, 5.01, 11.07], ["O", 8.22, 7.49, 10.81], ["O", 8.63, 7.34, 16.1], ["O", 6.86, 10.08, 10.57], ["O", 7.28, 9.8, 15.86], ["O", 5.5, 12.55, 10.31], ["O", 12.48, 5.06, 11.34], ["Ta", -0.07, 1.77, 1.36], ["Ta", 1.98, 0.61, 4.01], ["Ta", -1.06, 4.12, 6.37], ["Ta", 1.01, 2.92, 8.95], ["Ta", -0.65, 3.89, 11.66], ["Ta", 1.4, 2.68, 14.29], ["Ta", -0.26, 3.64, 16.96], ["Ta", 1.79, 2.45, 19.51], ["Ta", -1.99, 6.41, 11.37], ["Ta", 0.03, 5.27, 13.99], ["Ta", 4.6, -0.86, 7.12], ["Ta", 6.66, -2.06, 9.72], ["Ta", 2.85, 1.88, 1.62], ["Ta", -1.34, 7.75, 13.77], ["Ta", 5.0, -1.1, 12.37], ["Ta", 0.63, 3.15, 3.66], ["Ta", 3.19, 1.63, 6.86], ["Ta", 5.25, 0.47, 9.55], ["Ta", 3.59, 1.42, 12.09], ["Ta", 5.65, 0.23, 14.7], ["Ta", 4.0, 1.17, 17.42], ["Ta", -0.38, 5.47, 8.73], ["Ta", 1.87, 4.19, 6.58], ["Ta", 3.86, 3.0, 9.25], ["Ta", 2.24, 3.95, 11.94], ["Ta", 4.28, 2.79, 14.51], ["Ta", 2.67, 3.72, 17.18], ["Ta", -1.71, 8.02, 8.49], ["Ta", 0.49, 6.75, 6.38], ["Ta", 2.54, 5.56, 8.91], ["Ta", 0.87, 6.52, 11.67], ["Ta", 2.93, 5.35, 14.29], ["Ta", 1.27, 6.32, 16.92], ["Ta", 3.35, 5.11, 19.55], ["Ta", -0.52, 9.02, 11.36], ["Ta", 1.54, 7.89, 14.09], ["Ta", 6.12, 1.72, 7.14], ["Ta", 8.17, 0.55, 9.79], ["Ta", 4.36, 4.5, 1.51], ["Ta", 6.4, 3.31, 4.17], ["Ta", 7.9, -1.02, 12.63], ["Ta", 3.48, 3.24, 3.94], ["Ta", 6.51, 1.51, 12.33], ["Ta", 2.16, 5.8, 3.69], ["Ta", 4.71, 4.29, 6.89], ["Ta", 6.76, 3.08, 9.5], ["Ta", 5.12, 4.04, 12.18], ["Ta", 7.19, 2.88, 14.76], ["Ta", 5.53, 3.83, 17.42], ["Ta", 1.15, 8.08, 8.69], ["Ta", 3.37, 6.82, 6.53], ["Ta", 5.41, 5.66, 9.21], ["Ta", 3.78, 6.61, 11.94], ["Ta", 5.8, 5.41, 14.58], ["Ta", 4.17, 6.36, 17.15], ["Ta", -0.22, 10.65, 8.47], ["Ta", 2.0, 9.37, 6.3], ["Ta", 4.08, 8.2, 8.98], ["Ta", 2.42, 9.15, 11.69], ["Ta", 4.46, 7.96, 14.33], ["Ta", 2.78, 8.92, 16.89], ["Ta", 4.86, 7.73, 19.6], ["Ta", 1.03, 11.68, 11.41], ["Ta", 3.06, 10.51, 14.08], ["Ta", 5.87, 7.13, 1.52], ["Ta", 7.93, 5.98, 4.21], ["Ta", 9.39, 1.6, 12.6], ["Ta", 5.0, 5.88, 3.91], ["Ta", 7.64, 4.36, 7.12], ["Ta", 9.68, 3.16, 9.75], ["Ta", 8.02, 4.13, 12.43], ["Ta", 3.63, 8.42, 3.73], ["Ta", 6.26, 6.94, 6.84], ["Ta", 8.32, 5.72, 9.42], ["Ta", 6.63, 6.7, 12.18], ["Ta", 8.69, 5.49, 14.78], ["Ta", 7.05, 6.43, 17.43], ["Ta", 2.7, 10.71, 8.69], ["Ta", 4.88, 9.44, 6.54], ["Ta", 6.92, 8.26, 9.19], ["Ta", 5.25, 9.21, 11.88], ["Ta", 7.32, 8.04, 14.49], ["Ta", 5.66, 8.98, 17.19], ["Ta", 1.29, 13.29, 8.48], ["Ta", 3.53, 11.99, 6.35], ["Ta", 5.55, 10.8, 8.94], ["Ta", 3.91, 11.75, 11.69], ["Ta", 5.94, 10.59, 14.27], ["Ta", 10.52, 4.44, 7.32], ["Ta", 6.35, 10.33, 19.56], ["Ta", 2.55, 14.34, 11.37], ["Ta", 4.58, 13.14, 14.07], ["Ta", 7.41, 9.75, 1.59], ["Ta", 9.44, 8.59, 4.24], ["Ta", 10.91, 4.21, 12.69], ["Ta", 6.53, 8.49, 3.97], ["Ta", 9.16, 7.0, 7.06], ["Ta", 11.2, 5.82, 9.71], ["Ta", 9.56, 6.78, 12.43], ["Ta", 5.16, 11.05, 3.75], ["Ta", 7.79, 9.54, 6.8], ["Ta", 9.85, 8.37, 9.49], ["Ta", 8.18, 9.32, 12.17], ["Ta", 10.26, 8.15, 14.78], ["Ta", 8.6, 9.1, 17.48], ["Ta", 4.22, 13.37, 8.69], ["Ta", 6.38, 12.06, 6.58], ["Ta", 8.45, 10.89, 9.19], ["Ta", 6.78, 11.85, 11.96], ["Ta", 8.86, 10.7, 14.53], ["Ta", 7.21, 11.65, 17.17], ["Ta", 2.83, 15.9, 8.54], ["Ta", 5.03, 14.63, 6.29], ["Ta", -1.89, 2.87, 8.69], ["Ta", 5.45, 14.42, 11.63], ["Ta", 7.47, 13.19, 14.29], ["Ta", 12.04, 7.05, 7.36], ["Ta", 14.12, 5.88, 9.98], ["Ta", -4.93, 6.33, 11.12], ["Ta", -2.88, 5.17, 13.75], ["Ta", 12.42, 6.86, 12.68], ["Ta", 8.05, 11.11, 3.95], ["Ta", 1.7, -0.98, 6.82], ["Ta", 3.72, -2.15, 9.48], ["Ta", 11.05, 9.4, 12.34], ["Ta", 4.13, -2.38, 14.75], ["Ta", 0.35, 1.56, 6.6], ["Ta", 2.35, 0.39, 9.29], ["Ta", 0.72, 1.34, 11.9], ["Ta", 2.78, 0.16, 14.55], ["Ta", 1.13, 1.11, 17.13], ["Ta", -3.24, 5.36, 8.49]]}, "notes_on_the_results": {"doubts": ["In r²SCAN, PBEsol and LDA a higher range of η moves the value by over 20%.", "A cell changed its shape by 14%, which a film's surroundings might not allow. So it may no longer have the named structure."]}, "run_times": ["relaxations with the learned potential PET-MAD, and not DFT, 4 runs (198 atoms): 25 to 89 s each on 4 vCPUs (AMD EPYC, Intel Xeon).", "PBEsol relaxation, in VASP, 4 runs (198 atoms): 1,158 to 2,459 s each on 32 vCPUs (AMD EPYC, Intel Xeon).", "r²SCAN single point with optical matrix elements, in VASP, 6 runs (198 atoms): 1,182 to 2,490 s each on 32 vCPUs (AMD EPYC, Intel Xeon).", "PBEsol single point with optical matrix elements, in VASP, 6 runs (198 atoms): 903 to 2,646 s each on 32 vCPUs (AMD EPYC, Intel Xeon).", "LDA single point with optical matrix elements, in VASP, 6 runs (198 atoms): 1,017 to 1,283 s each on 32 vCPUs (AMD EPYC, Intel Xeon)."]}